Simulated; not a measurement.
{"subject": "Diffusion of one Cu adatom on two layers of pseudomorphic Nb on Ta(110)", "series": ["Adatoms on two layers of pseudomorphic Nb on Ta(110), in which the adatom changes", "Cu adatoms on Ta(110), with a pseudomorphic cap beneath them, in which the cap changes"], "substrate": "The cell has Nb₃₂Ta₄₈ and one adatom, in 11.41 × 11.41 Å at 109°, and is 24.8 Å high. It was cut from the bcc crystal (a = 3.294 Å in r²SCAN+rVV10), with close-packed rows along x, and its lowest 32 atoms are held. The added element's arrangement is a chosen model, begun on the sites that continue the metal's own stacking, and wasn't compared with others, such as mixed, clustered or misfitted ones. The clean slab was relaxed in each semilocal method, also from one random shake, which found nothing lower by over 0.02 eV. No other reconstruction was tried, whatever the real face does.", "method": {"r²SCAN+rVV10": "Plane-wave PAW in the DFT code, with a cutoff of 450 eV (the middle of a smooth one), 3 × 3 k-points centred on Γ, Gaussian smearing of 0.15 eV extrapolated to zero, and a dipole correction. Sites and saddles were run without spin, unless a test of each found a lower magnetic state. Each site and saddle is converged to 0.03 eV/Å on DFT's own forces, and each saddle's DFT curvature along its path is negative or nearly zero, unless a doubt says otherwise. Forces had an SCF tolerance of 1e-6 eV an atom, which is looser than the default. Each energy had the default, and the program's search for lower electronic states.", "PBEsol": "Converged in the same way at its own lattice constant (-0.4%), with a cutoff of 420 eV. Its points began at r²SCAN+rVV10's, and it had no search of its own for other sites or paths.", "RPBE": "Converged in the same way at its own lattice constant (+1.4%), with a cutoff of 420 eV. Its points began at r²SCAN+rVV10's, and it had no search of its own for other sites or paths.", "search": "The learned potential PET-MAD-S v1.6.0 and then PET-OMat-S v1.0.0, corrected to this case's 10 r²SCAN+rVV10 points, proposed the structures. From 6 unlike places it found 1 site and traced 2 paths between sites, and 2 exchanges with one surface atom, of which DFT followed the lowest if it came within about 0.6 eV of the hops. Every energy here is DFT's, but which sites a saddle joins, and the stability of each point in other directions, rest on that corrected potential. An exchange that DFT didn't follow can still end far below the adatom's lowest site.", "left_out": "The energies have no zero-point or thermal part, and no spin–orbit coupling. The cell is neutral, and the surface has no defects but those named."}, "known_errors": ["No measurement on a strained, capped, alloyed or partly covered metal was compared. Against 87 measured barriers on flat faces, mostly of metals, r²SCAN+rVV10's median error is 26% (0.08 eV), more often too high than too low, which misses our mark of 20%. Between cases that share an adatom or a substrate and differ by over 0.1 eV, it has the right order in 169 of 186 pairs, with a mean error of 47% of the mean difference. The measurements have errors too, and those of different laboratories sometimes differ severalfold. On the 67 that all three have, the median errors are 25% in r²SCAN+rVV10, 26% in PBEsol and 19% in RPBE.", "Against 26 measured adsorption energies of metal atoms, nearly all on metals, r²SCAN+rVV10's median error is 26% (0.53 eV; always guessing the measured median gives 15%), and it binds too strongly in 21. That misses our mark of 10%.", "A harder search from other starts, begun on another potential, was made for 24 random cases of this sort. It changed none of 31 barriers by over 0.03 eV, and 2 more had a value in only one of the searches. Rearranged structures are only met by chance, and it met one over 0.1 eV below the usual search's lowest in 1 of those cases. In one its lowest site was 1.6 eV (20%) higher.", "In 15 random cases on flat metals, two more layers with a finer k-mesh and more vacuum changed barriers by a mean of 0.01 eV (2% of their mean size) and at most 0.03 eV, and adsorption energies by a mean of 0.04 eV (1% or less of their mean size) and at most 0.14 eV. In 1 case the larger cell gave no barrier. In one more the two cells' lowest sites were unlike structures, 2.8 eV apart.", "In 11 random cases on flat metals, a wider cell changed barriers by a mean of 0.01 eV (3% of their mean size) and at most 0.07 eV, and adsorption energies by a mean of 0.04 eV (1% of their mean size) and at most 0.11 eV. In one more the two cells' lowest sites were unlike structures, 1.1 eV apart."], "meanings": "An adsorption energy is from the clean slab and the free atom, and is negative where the atom binds. A barrier for hopping is the highest saddle on the lowest route that was found from the adatom's lowest site to a copy of it, less that site's energy. A structure counts as rearranged, and not as a site, if an atom of the slab has left its place, or if the adatom lies over 2 Å below where it would touch the slab from above (by covalent radii).", "energies_eV": {"barrier for hopping, in the easiest direction": {"r²SCAN+rVV10": 0.262, "PBEsol": 0.283, "RPBE": 0.237}, "adsorption energy": {"r²SCAN+rVV10": -3.759, "PBEsol": -3.734, "RPBE": -2.987}}, "agreement_between_methods": ["The barrier for hopping spans 0.046 eV among these 3 methods, or 18% of their mean size.", "The adsorption energy spans 0.772 eV among these 3 methods, or 22% of their mean size.", "They agree on the sign of each energy that more than one of them gives."], "rates_per_second": {"about": "At 25, 100, 250 and 400 °C, for crossing one copy of that saddle from the site that its barrier counts from, by transition-state theory with no tunnelling or recrossing. Every method takes r²SCAN+rVV10's prefactors, which treat the adatom alone, on a held slab, as a quantum harmonic oscillator. The prefactors haven't been checked against measurements, and an error of 0.1 eV in a barrier changes a rate 49-fold at 25 °C and 5.6-fold at 400 °C.", "hopping, in the easiest direction": {"prefactor": "1.1e12, 1.1e12, 1.1e12, 1.1e12 (from vibrations of 1.1, 3.4 and 5.0 THz at the site, and 3.2 and 5.2 THz across the saddle)", "r²SCAN+rVV10": "4.2e7, 3.2e8, 3.3e9, 1.2e10", "PBEsol": "1.8e7, 1.7e8, 2.1e9, 8.5e9", "RPBE": "1.1e8, 7.0e8, 5.8e9, 1.9e10", "fastest_over_slowest": "6, 4.2, 2.8, 2.2"}}, "routes_in_r²SCAN+rVV10": {"barrier for hopping, in the easiest direction": "Routes of this height span the whole plane. On the corrected potential one of them has 1 move, of 2.9 Å, and advances by (2.9, 0.0) Å."}, "sites_and_saddles_in_r²SCAN+rVV10": {"lowest site": {"place": "a long bridge (the lattice's own site)", "nearest_neighbours_A": "2 Nb at 2.57, 2 Nb at 2.96", "height_over_the_clean_slab's_outermost_atom_A": 1.91, "most_displaced_atom_of_the_slab": "Nb, by 0.07 Å", "adatom's_Bader_charge_e": -0.47, "adatom's_Hirshfeld_moment_muB": 0.0, "change_in_the_work_function_eV": -0.15, "atoms_around_the_adatom_A": "Cu 0.00 0.00 0.00; Nb -0.99 -1.40 -1.91; Nb 0.99 1.40 -1.91; Nb -1.87 1.32 -1.86; Nb 1.88 -1.33 -1.86; Nb 0.00 0.00 -4.14"}, "saddle of the hop": {"energy_over_the_lowest_site_eV": 0.262, "place": "a short bridge", "nearest_neighbours_A": "2 Nb at 2.53", "height_over_the_clean_slab's_outermost_atom_A": 1.97, "most_displaced_atom_of_the_slab": "Nb, by 0.11 Å", "adatom's_Bader_charge_e": -0.45, "adatom's_Hirshfeld_moment_muB": 0.0, "change_in_the_work_function_eV": -0.16, "adatom's_rough_share_of_the_motion_along_the_path": 0.97, "atoms_around_the_adatom_A": "Cu 0.00 0.00 0.00; Nb 0.53 -1.43 -2.01; Nb -0.53 1.43 -2.01; Nb -2.31 -1.32 -1.89; Nb 2.31 1.32 -1.89; Nb 3.35 -1.37 -1.95; Nb -3.35 1.37 -1.95"}}, "clean_surface": {"work_function_eV": {"r²SCAN+rVV10": 4.66, "PBEsol": 4.59, "RPBE": 4.33}, "top_layer's_d_band_centre_from_the_Fermi_level_eV": {"r²SCAN+rVV10": {"Nb": 0.97}}}, "free_atom": {"moment_muB": {"r²SCAN+rVV10": 1.0, "PBEsol": 1.0, "RPBE": 1.0}}, "run_times": ["r²SCAN+rVV10 relaxation of a bulk metal in the DFT code (1 atoms): 12 s on 8 vCPUs (AMD EPYC).", "r²SCAN+rVV10 relaxation of a clean slab (80 atoms): 1,027 s on 16 vCPUs (AMD EPYC).", "search for sites and paths on the learned potential PET-MAD-S v1.6.0 (81 atoms): 289 s on 8 vCPUs (AMD EPYC).", "r²SCAN+rVV10 single points that steer the search in the DFT code, 2 runs (81 atoms): 101 to 390 s each on 16 vCPUs (AMD EPYC).", "search for sites and paths on the learned potential PET-OMat-S v1.0.0, corrected to the DFT points so far, 2 runs (81 atoms): 163 to 338 s each on 8 vCPUs (AMD EPYC).", "r²SCAN+rVV10 points that settle a minimum, and its search for lower states, in the DFT code (81 atoms): 1,223 s on 16 vCPUs (AMD EPYC).", "r²SCAN+rVV10 points that settle a saddle, and its search for lower states, in the DFT code (81 atoms): 2,976 s on 16 vCPUs (Intel Xeon).", "r²SCAN+rVV10 single point of a clean slab, with the search for lower states, in the DFT code (80 atoms): 1,069 s on 16 vCPUs (AMD EPYC 9R45).", "r²SCAN+rVV10 states of a free atom in the DFT code (1 atoms): 31 s on 8 vCPUs (AMD EPYC).", "r²SCAN+rVV10 single points for the adatom's vibrations in the DFT code, 2 runs (81 atoms): 541 to 544 s each on 16 vCPUs (AMD EPYC).", "PBEsol relaxation of a bulk metal in the DFT code (1 atoms): 8 s on 8 vCPUs (AMD EPYC).", "PBEsol relaxation of a clean slab, 2 runs (80 atoms): 47 to 523 s each on 16 vCPUs (AMD EPYC).", "PBEsol single point of a clean slab, with the search for lower states, in the DFT code (80 atoms): 716 s on 16 vCPUs (AMD EPYC).", "PBEsol states of a free atom in the DFT code (1 atoms): 11 s on 8 vCPUs (AMD EPYC).", "PBEsol points that settle a minimum, and its search for lower states, in the DFT code (81 atoms): 586 s on 16 vCPUs (AMD EPYC).", "PBEsol points that settle a saddle, and its search for lower states, in the DFT code (81 atoms): 1,206 s on 16 vCPUs (Intel Xeon).", "RPBE relaxation of a bulk metal in the DFT code (1 atoms): 9 s on 8 vCPUs (AMD EPYC).", "RPBE relaxation of a clean slab, 2 runs (80 atoms): 53 to 563 s each on 16 vCPUs (AMD EPYC).", "RPBE single point of a clean slab, with the search for lower states, in the DFT code (80 atoms): 1,137 s on 16 vCPUs (AMD EPYC).", "RPBE states of a free atom in the DFT code (1 atoms): 11 s on 8 vCPUs (AMD EPYC).", "RPBE points that settle a minimum, and its search for lower states, in the DFT code (81 atoms): 955 s on 16 vCPUs (Intel Xeon 6975P-C).", "RPBE points that settle a saddle, and its search for lower states, in the DFT code (81 atoms): 639 s on 16 vCPUs (AMD EPYC)."]}